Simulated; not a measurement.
{"formula": "Cs3AgCu2Cl8", "space_group": "C2/m", "property": "relaxed structure and formation energy", "method": {"name": "r²SCAN+U+rVV10 (U = 3 eV on Cu)", "program": "dft", "known_error": "On oxides, oxysalts and halides of mono- and divalent Cu in our tests, each left out of the fit of its elements' energies, it missed measured formation enthalpies by 0.02 eV per atom on average. Its competing phases and elements may have used any of our builds. Put on one zero, their energies agreed within 0.13 meV per atom in nine of ten, but about one magnetic run in fifty ended in another state."}, "notes": ["A learned potential took the relaxation's first steps, and DFT finished it. No distortion of lower symmetry was looked for, except any that an order of spins or orbitals brings, so the crystal may be unstable against one.", "The hull is built from a list of measured and predicted phases of these elements, in the same method. Most of those were relaxed by a learned potential and then loosely by DFT, which in a few left the potential's cell as it was.", "The energies of the metals with a U, and of O₂, F₂ and Cl₂, each have a shift that is fitted to measured formation enthalpies.", "A label such as Cs1 counts that element's sites, in the structure's order.", "The formation energy is relative to bcc Cs, fcc Ag, Cu's fitted energy and Cl₂'s fitted energy.", "Our list of phases has no other structure of this formula, so none was compared.", "In our tests on five chlorides and bromides, the gap in r²SCAN with a U was up to 1.5 eV too narrow.", "r²SCAN+U+rVV10 can choose the wrong magnetic order, or give one to a crystal that really has none.", "Where Cu is beyond divalent, the gap and the moments can be false: r²SCAN with a U gave both to LaCuO₃, whose films are paramagnetic metals (Wang et al., arXiv:2504.07369, 2025).", "With a U, an order of the d orbitals can distort a crystal far more than it really does."], "caution": "Some of these results are doubtful; see the notes after them.", "values": {"formation_energy_eV_per_atom": -1.395, "energy_above_hull_meV_per_atom": 42, "band_gap_eV": 0.12, "gap_is_direct": true, "least_direct_gap_eV": 0.12, "density_g_per_cm3": 3.7, "volume_Å3_per_atom": 29.39, "magnetic_order": "antiferromagnetic", "kind_of_order_is_decided_in_this_method": true, "net_moment_μB_per_formula_unit": 0.0, "dimensions_of_bonding": 3, "is_polar": false, "nearest_neighbours_Å": {"Cu–Cl": 2.17, "Ag–Cl": 2.62, "Cs–Cl": 3.33}, "neighbours": {"Cs1": "12 Cl at 3.54 to 4.32 Å and 2 Cu at 4.22 Å", "Cs2": "10 Cl at 3.33 to 3.68 Å", "Ag": "6 Cl (4 at 2.62 and 2 at 2.74 Å) [AgCl₆ octahedron, angles 81 to 99°]", "Cu": "4 Cl (1 at 2.17, 1 at 2.22 and 2 at 2.31 Å) [CuCl₄ tetrahedron, angles 100 to 135°]", "Cl1 and Cl3": "1 Cu at 2.22 to 2.31 Å, 1 Ag at 2.62 to 2.74 Å (Cu–Cl–Ag 163 to 173°) and 4 Cs at 3.45 to 3.70 Å", "Cl2": "1 Cu at 2.17 Å and 4 Cs (1 at 3.33, 2 at 4.03 and 1 at 4.32 Å)"}, "shortest_distances_of_other_pairs_Å": {"Cs–Cu": 3.94}, "lowest_mixture_of_other_formulas": [{"formula": "CsCuCl3", "space_group": "P6_122", "share_of_atoms": 0.714, "formation_energy_eV_per_atom": -1.427, "structure_is_from": "the Materials Project"}, {"formula": "CsAgCl2", "space_group": "Cmcm", "share_of_atoms": 0.286, "formation_energy_eV_per_atom": -1.462, "structure_is_from": "the Materials Project"}], "energy_above_that_mixture_meV_per_atom": 42}, "structure": {"cell": {"a": 12.308, "b": 7.167, "c": 9.374, "beta": 95.69}, "sites": [["Cs", "2a", 0, 0, 0], ["Cs", "4i", 0.3476, 0, 0.637], ["Ag", "2c", 0, 0, 0.5], ["Cu", "4i", 0.3179, 0, 0.2151], ["Cl", "4i", 0.168, 0, 0.3294], ["Cl", "4i", 0.3504, 0, 0.9921], ["Cl", "8j", 0.0947, 0.2386, 0.6848]], "relaxed_in": "r²SCAN+U+rVV10 (U = 3 eV on Cu)", "before_relaxation": {"source": "a calculated one from the Alexandria database", "space_group": "P-3m1", "cell": {"a": 7.293, "c": 9.598}, "sites": [["Cs", "1a", 0, 0, 0], ["Cs", "2d", "1/3", "2/3", 0.3537], ["Ag", "1b", 0, 0, 0.5], ["Cu", "2d", "1/3", "2/3", 0.7701], ["Cl", "2d", "1/3", "2/3", 0.9983], ["Cl", "6i", 0.1669, 0.8331, 0.6702]]}}, "notes_on_the_results": {"notes": ["The crystal's relaxation began in space group P-3m1 with 14 atoms in the primitive cell, and didn't keep that symmetry.", "Through its 6 Cl, Ag shares corners with 6 Cu. Through its 4 Cl, Cu shares corners with 3 Ag. That count leaves out Cs.", "Occupations of the d shells' natural orbitals, out of 1 for each spin, with U = 3 eV on Cu: Cu, majority 1.00 × 2, 0.99 × 3 and minority 1.00 × 2, 0.99 × 2, 0.52.", "The electrons with a U may settle in several states, and this is the lowest that a search found in this cell. The orbitals with a U have less symmetry than the starting structure, and the atoms were free to follow.", "The band gap is direct, at the zone-boundary point k = (1, 0, −0.5). The valence bands are as high at Γ, to within 0.01 eV. Here k is in the reciprocal axes of the conventional cell."]}, "run_times": {"relaxation_and_ground_state": ["The learned potential PET-MAD, first guess at the structure, which DFT may not use (14 atoms): 13 s on 4 vCPUs (Intel Xeon).", "r²SCAN+U+rVV10 single point (14 atoms, 36 k-points, spin-polarised): 86 s on 4 vCPUs (Intel Xeon).", "r²SCAN+U+rVV10 search for the lowest filling of the orbitals, 3 runs (14 atoms, 9 k-points, spin-polarised, light settings): 47 s to 11 min each on 4 vCPUs (Intel Xeon), summing to 13 min.", "r²SCAN+U+rVV10 single point, 7 runs (14 atoms, spin-polarised): from 26 s (18 k-points, light settings) to 1.7 min (36 k-points) on 4 vCPUs (Intel Xeon), summing to 5.8 min.", "r²SCAN+U+rVV10 single point, 25 runs: from 6 s (14 atoms, 72 k-points, spin-polarised, light settings) to 79 s (28 atoms, 50 k-points, spin-polarised, light settings) on 16 vCPUs, summing to 9.8 min.", "r²SCAN+U+rVV10 relaxation, 2 runs (14 atoms, spin-polarised): 24 s (108 k-points, 7 steps) and 74 s (84 k-points, 9 steps) on 16 vCPUs.", "r²SCAN+U+rVV10 single point with band energies, 2 runs (14 atoms, 96 k-points, spin-polarised): 26 s (bands at 86 k-points) and 33 s (bands at 23 k-points) on 16 vCPUs.", "Together these used 4.7 vCPU-hours."]}}